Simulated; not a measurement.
{"formula": "BaV2O6", "space_group": "C222", "property": "surface energy and band edges", "of": {"face": "(1 1 0)", "terminations": ["BaO3, with V at 0.59 Å beneath it as cut", "2 O, with BaV at 0.97 Å, 2 O at 1.93 Å, BaO3 at 2.15 Å, V at 2.73 Å, O at 3.22 Å and V at 3.77 Å beneath it as cut"]}, "method": {"name": "r²SCAN on a slab", "program": "dft"}, "notes": ["The cut breaks 18.2 Ba–O (2.76 to 3.30 Å) and 1.7 V–O (1.79 Å) bonds per nm², for the two new faces together.", "The slab's two sides differ, so its energy and stress are their means, and any pair of numbers is in the order of the terminations.", "The slab is bare and stoichiometric. A learned potential (PET-OMat) chose its cut.", "The remaining notes are on the crystal's structure and ground state.", "In our tests on thirteen oxides of pentavalent V, the gap in r²SCAN was from 13% narrower than the measured one to 30% wider, and more often wider."], "caution": "Some of these results are doubtful; see the notes after them.", "structure": {"cell": {"a": 8.479, "b": 12.665, "c": 7.929}, "sites": [["Ba", "2a", 0, 0, 0], ["Ba", "4h", 0, 0.1638, 0.5], ["V", "4k", 0.25, 0.25, 0.9345], ["V", "8l", 0.176, 0.4265, 0.2599], ["O", "4j", 0, 0.5, 0.2469], ["O", "8l", 0.094, 0.2257, 0.8178], ["O", "8l", 0.1671, 0.0009, 0.7005], ["O", "8l", 0.1686, 0.3401, 0.4122], ["O", "8l", 0.2242, 0.3668, 0.0613]], "relaxed_in": "r²SCAN", "starting_structure": "a calculated one from the Materials Project", "slab": {"atoms": 81, "thickness_A": 21.1, "surface_cell": {"a": 7.62, "b": 7.93, "gamma": 90.0}}}, "values": {"mean_surface_energy_J_per_m2": null, "ionisation_energy_eV": null, "electron_affinity_eV": null}, "ground_state": {"method": "r²SCAN", "program": "dft", "energy_above_hull_meV_per_atom": 0, "magnetic_order": "none"}, "notes_on_the_results": {"notes": ["As cut, the slab has an electric field inside, from a polar cut or from charge that passes between its sides, and it wasn't relaxed. Another termination of this face needn't have one. Such a field tilts a slab's levels, and makes its energy depend on its thickness. So its figures are unreliable, and none is given as a value.", "The remaining notes are on the crystal's structure and ground state.", "Only estimates put some other structures of this formula higher, so one may still be lower. They rest partly on a stored DFT result in the DFT code's r²SCAN+rVV10, shifted by a fit to the scale of the DFT code's r²SCAN, and partly on a structure that a learned potential relaxed, and DFT didn't."], "on_the_method": {"known_error": "None applies, since it gives no value."}}, "run_times": {"this_property": ["The learned potential PET-OMat, first guess at the structure, which DFT may not use (27 atoms): 12 s on 4 vCPUs (AMD EPYC).", "The learned potential PET-OMat, screening and relaxations of candidate slabs, 5 runs (at most 128 atoms): from 6.1 min (1 face) to 18 min (12 faces) on 16 vCPUs (AMD EPYC), summing to 48 min.", "r²SCAN single point, 13 runs: from 32 s (54 atoms, 9 k-points, cell with vacuum) to 33 min (81 atoms, 56 k-points, cell with vacuum) on 16 vCPUs, summing to 2.2 h.", "r²SCAN single point, 5 runs (27 atoms): from 39 s (30 k-points) to 51 s (48 k-points) on 4 vCPUs (Intel Xeon), summing to 3.9 min.", "r²SCAN single point (162 atoms, 28 k-points, cell with vacuum): 39 min on 32 vCPUs (AMD EPYC).", "r²SCAN relaxation in a fixed cell, 2 runs (9 k-points, cell with vacuum): 4.2 min (54 atoms, 6 steps) and 10 min (81 atoms, 14 steps) on 16 vCPUs.", "r²SCAN single point with band energies (81 atoms, 9 k-points, bands at 13 k-points, cell with vacuum): 3.2 min on 16 vCPUs (AMD EPYC).", "r²SCAN single point with band energies (27 atoms, 3×3×3 k-mesh, bands at 1 k-point): 28 s on 4 vCPUs (AMD EPYC).", "HSE06 single point with band energies (27 atoms, 3×3×3 k-mesh, bands at 3 k-points): 2.5 min on 16 vCPUs (AMD EPYC).", "Together these used 75 vCPU-hours.", "These runs were for 5 cuts of its faces together."]}}